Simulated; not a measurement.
{"formula": "MgRu2As2", "space_group": "I4/mmm", "property": "optical response and colour of a metal", "method": {"name": "r²SCAN", "program": "dft", "known_error": "In our tests on 21 metals, its reflectance near 633 nm missed the measured one by 4 percentage points in the median, but by 19 to 28 in copper, TiN and AuAl₂, and in an earlier test by 38 in VN."}, "notes": ["The spectrum is that of independent particles, without local fields or spin–orbit coupling. The free electrons' damping isn't calculated, but taken as 0.1 eV. The transitions between bands are smeared by 0.1 eV, and their lifetimes, which would smooth peaks and dips, are left out.", "A reflectance is a flat surface's at normal incidence, and the colour is that of its mirror reflection in daylight. They and ε are means over polarisations. The film is free-standing and has that mean ε, and the sunlight is AM1.5G. The sphere is far smaller than the wavelength, and a value for a range is a mean over photon energy. The dip is the lowest clear local minimum from 390 to 750 nm, and its place is only rough.", "The lowest plasmon is taken as the first energy at which ε₁ rises through zero with an ε₂ under 2, or under 5 if that zero is sharp. The strongest peak of energy loss can lie far higher. Over 8 eV ε₁ often grazes zero, so the plasmon can be many eV wide, and another zero could have counted. Its energy hasn't been tested against measurement."], "values": {"unscreened_plasma_energy_of_free_electrons_eV": 3.94, "least_unscreened_plasma_energy_over_polarisations_eV": 3.76, "polarisation_of_plasmon_and_onset": "along c", "lowest_plasmon_eV": 18.09, "interband_onset_eV": null, "reflectance_percent": {"450 nm": 42, "550 nm": 49, "633 nm": 41, "650 nm": 40}, "permittivity_at_633_nm": {"ε1": 11, "ε2": 11}, "dip_in_reflectance": {"wavelength_nm": 700, "reflectance_percent": 38}, "interband_ε2": {"0.5 eV": 21, "0.75 eV": 15, "1 eV": 16, "1.25 eV": 14, "1.5 eV": 13, "2 eV": 12, "3 eV": 12, "5 eV": 12}, "colour_CIELAB": {"L*": 74, "a*": -7, "b*": 4, "C*": 8}, "sunlight_absorbed_by_an_opaque_piece_percent": 54, "daylight_through_a_10_nm_film_percent": 27, "width_of_hyperbolic_range_eV": 0.0, "absorption_of_a_small_sphere_in_water_um2_per_um3": {"400 to 700 nm": 13, "700 to 1350 nm": 7.2}, "mean_interband_ε2_from_800_to_2500_nm": 15}, "structure": {"cell": {"a": 4.196, "c": 9.645}, "sites": [["Mg", "2a", 0, 0, 0], ["Ru", "4d", 0, 0.5, 0.25], ["As", "4e", 0, 0, 0.3716]], "relaxed_in": "r²SCAN", "starting_structure": "a calculated one from the Alexandria database"}, "ground_state": {"method": "r²SCAN", "program": "dft", "energy_above_hull_meV_per_atom": 96, "magnetic_order": "none"}, "notes_on_the_results": {"notes": ["The free electrons' plasma energy is 3.94 eV (3.8 across c and 4.3 along c). The plasmon is given for light polarised along c, where the crystal conducts best. That polarisation's ε₁ first rises through zero at 1.36 eV, but with an ε₂ of 9.9 that is too damped to count as a plasmon. The lowest zero that is sharp, or has little loss, is the plasmon at 18.09 eV.", "Up to 8 eV, the mean ε₂ of the transitions between bands has local peaks of 20 at 0.5 eV, 19 at 2.3 eV and 12 at 4.6 eV. For light polarised along c, the ε₂ of the transitions between bands is already over 1 at 0.3 eV, the lowest energy that is looked at, so no onset is given. A clear window, in which it stays under 1 just above the plasmon, is looked for only where the plasmon lies under 5 eV.", "At 633 nm, depending on the polarisation, it reflects 40% across c and 43% along c, a contrast of 2 points by the unrounded values.", "Between 0.5 and 5 eV, a small sphere of it in water absorbs with its most prominent peak at 4.08 eV, where its cross-section for each volume is 27 μm² per μm³ and ε is 2.3 + 11i for the polarisation that absorbs most. By 5 eV that cross-section has risen further, to 37. The sphere's plasmon needs ε₁ near −3.5 and a small ε₂.", "From 4.56 eV to 5.79 eV, ε₁ is negative for one polarisation and positive for another, and that is the widest of several such stretches. But to count as hyperbolic it has to be larger in size than ε₂ in both, and no such range is 0.05 eV wide. Within that stretch it comes nearest at 5.48 eV, where ε is −3.1 + 7.5i across c and 5.6 + 14i along c."]}, "run_times": {"this_property": ["r²SCAN single point with independent-particle optics (5 atoms, 864 k-points, 73 bands, k·p interpolation between the k-points): 45 s on 4 vCPUs (Intel Xeon)."]}}